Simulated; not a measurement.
{"property": "hyperfine couplings of a paramagnetic defect, as ESR and ENDOR would see them", "host": "wurtzite GaN", "formula": "GaN", "defect": "Be on a site of Ga next to an interstitial F", "symbol": "Be_Ga–F_i", "charge": -1, "spin_S": "1/2", "method": "Every coupling is calculated by DFT, and not measured, in the plane-wave PAW program VASP 6.6.1 (a patched build), with the tensors as in Szász, Hornos, Marsman and Gali (Phys. Rev. B 88, 075202). Each is under its method's name: the screened hybrid HSE06; DD-PBE0, an unscreened hybrid with a share of 1/ε∞ = 0.184 of exact exchange (with ε∞ from r²SCAN in our DFT code); the meta-GGA r²SCAN; or the GGA PBEsol. With less exact exchange a trapped carrier tends to spread further. The cell has 156 sites, on r²SCAN's lattice from our DFT code, with the Γ point alone, a cutoff of 405 eV and the PAW files Be_sv, F, Ga_d_GW and N. The starting structure and the spin came from an earlier search over sites, shapes and spins, in r²SCAN and HSE06 in our DFT code. HSE06 relaxed it at that spin, aiming at forces under 0.05 eV/Å. Each method was then made self-consistent at that one structure and spin, from HSE06's orbitals. To show the one k-point's error, which is probably smaller in the hybrids, PBEsol was also run on a 2×2×2 Monkhorst–Pack mesh. The contact term includes VASP's perturbative term for the core's polarisation at F and N, which VASP finds with a GGA's potential in every method. It leaves out the frozen core's polarisation at Ga. The calculation is scalar-relativistic, with no spin–orbit coupling, and so has no g shift and no orbital term. It has no vibrations either. Nuclear spins, moments and abundances are from EasySpin's table, after Stone (IAEA INDC(NDS)-0658 and 0650).", "lab_check": "For nuclei other than transition-metal guests' own, the method passed its check against 73 measured couplings of 45 centres: HSE06's median error in a coupling's size was 7%, with 65 within 30%. DD-PBE0's was 7%, r²SCAN's 10% and PBEsol's 19%. HSE06's median error in 16 measured quadrupole couplings' sizes was 8%, and 58 of 71 centres had the point group of their source's model. Signs weren't checked, and many of the measured values were read from abstracts or from others' tables. Another 8 measured centres have no finished calculation.", "known_error": "In tests in HSE06 on a few centres, the largest coupling of the atom with the most spin changed by up to 7% in a cell twice as large (5 centres, in SiC, AlN, Si₃N₄ and HfO₂), by up to 3% with a higher cutoff and finer grids (9 centres), and by under 1% when relaxed further (10). In the first two of those tests, weaker couplings changed by up to 11% and 6%. All of those were at the Γ point. For five more centres in smaller cells of InGaZnO₄, In₂O₃ and ZnO, three of them at a mean-value point, the higher cutoff and finer grids changed none by over 4%. In narrower gaps the spin reaches further, and the errors are larger: for Se⁺ in Si, in PBEsol, 512 sites on a mesh changed the nearest Si's coupling by about 20%, and a weaker one by over a factor of two. Each PAW file was tested on a few small radicals or free ions, against all-electron X2C in PySCF in the same functional, with the coupling's operator by our own code. Each isotope below has VASP's error in a for the worst test with s-like spin, and for the worst with pure p or d spin, whose a comes from polarisation alone, where there was such a test. Those errors are percentages of the all-electron HSE06 value, and a positive one lies on the side away from zero. With p or d spin, much of r²SCAN's and PBEsol's difference from HSE06 in a is this error in the core's treatment, so b and the atoms' spins compare the functionals more fairly. The field gradients weren't tested in that way. Quadrupole couplings of B, Zn, Ga, Ge and In may be somewhat off. Searching 61 defects again, with three times the random moves, found a lower state at 7 of their 183 stable charges (4%).", "definitions": "Couplings are for H = S·A·I, with the state's whole spin S, and include the sign of the isotope's magnetic moment. The isotropic part a is the contact term. The axial part b is half of the dipolar principal value of largest size, so an axial tensor has a + 2b along its axis and a − b across it. At g = 2, 28.0 MHz splits a line by 1 mT. Vzz is the electric field gradient's principal value of largest size, and η is |Vxx − Vyy|/|Vzz|. In the methods other than HSE06, b and Vzz are from the principal values whose axes lie nearest to HSE06's. An atom's spin is the net spin, in electrons, of all the space that is nearer to it than to any other atom, so a vacancy's is shared among its neighbours. The parts by angular momentum are those within its PAW sphere, which misses much of a diffuse orbital and can take in some of a neighbour's. Places are in Å from the defect's middle. They and the axes are in the Cartesian frame of the primitive cell below. A small v is a vacancy.", "notes": ["The quadrupole coupling of Be may be somewhat too large, through its PAW file.", "In r²SCAN the a of Be is a little rough. "], "structure_in_HSE06": {"in_words": "One Be lies 0.42 Å from a 4-fold site of Ga, with 1 F at 1.54 Å and 3 N at 1.80 to 1.82 Å. One F lies between the sites, with 1 Be at 1.54 Å, 5 N at 2.05 to 2.65 Å and 4 Ga at 2.39 to 2.53 Å. Those two atoms are 1.54 Å apart.", "atoms_as_element_x_y_z_spin": ["Be 0.00 -0.38 -0.67 0.00", "F 0.00 0.38 0.67 0.10", "N 1.59 0.36 -1.06 0.01", "N -1.59 0.36 -1.06 0.01", "N 0.00 -2.19 -0.88 0.00", "N 0.00 -0.63 2.45 0.77", "Ga -1.62 0.40 2.42 0.00", "Ga 1.62 0.41 2.42 0.00", "Ga 1.56 2.13 -0.28 0.00", "Ga -1.57 2.13 -0.28 0.00", "N -1.61 2.21 1.70 0.00", "N 1.61 2.22 1.71 0.00"]}, "spin_on_all_atoms_by_element": {"HSE06": {"Be": 0.0, "F": 0.1, "Ga": 0.0, "N": 0.9}, "DD-PBE0": {"Be": 0.0, "F": 0.11, "Ga": 0.0, "N": 0.89}, "r²SCAN": {"Be": 0.0, "F": 0.11, "Ga": -0.01, "N": 0.9}, "PBEsol": {"Be": 0.0, "F": 0.12, "Ga": 0.02, "N": 0.86}, "PBEsol on the mesh": {"Be": 0.0, "F": 0.12, "Ga": 0.02, "N": 0.86}}, "isotopes": {"¹⁹F": {"I": "1/2", "γ/2π_MHz/T": 40.078, "natural_abundance_percent": 100.0, "tests_on_radicals": {"with s-like spin": {"all_electron_a_in_HSE06_MHz": 999, "VASP's_error_percent": {"HSE06": -1, "r²SCAN": 7, "PBEsol": 0}}, "with pure p spin": {"all_electron_a_in_HSE06_MHz": 153, "VASP's_error_percent": {"HSE06": 32, "r²SCAN": 205, "PBEsol": 59}}, "VASP's_error_in_b_in_HSE06_percent": 1}}, "⁹Be": {"I": "3/2", "γ/2π_MHz/T": -5.983, "Q_barn": 0.0529, "natural_abundance_percent": 100.0, "tests_on_radicals": {"with s-like spin": {"all_electron_a_in_HSE06_MHz": -180, "VASP's_error_percent": {"HSE06": 0, "r²SCAN": -8, "PBEsol": 1}}, "VASP's_error_in_b_in_HSE06_percent": -4}}, "¹⁴N": {"I": "1", "γ/2π_MHz/T": 3.078, "Q_barn": 0.02044, "natural_abundance_percent": 99.632, "tests_on_radicals": {"with s-like spin": {"all_electron_a_in_HSE06_MHz": 127, "VASP's_error_percent": {"HSE06": 2, "r²SCAN": 13, "PBEsol": 5}}, "with pure p spin": {"all_electron_a_in_HSE06_MHz": 26.2, "VASP's_error_percent": {"HSE06": 6, "r²SCAN": 67, "PBEsol": 22}}, "VASP's_error_in_b_in_HSE06_percent": 3}}, "⁶⁹Ga": {"I": "3/2", "γ/2π_MHz/T": 10.248, "Q_barn": 0.171, "natural_abundance_percent": 60.108, "tests_on_radicals": {"with s-like spin": {"all_electron_a_in_HSE06_MHz": 1783, "VASP's_error_percent": {"HSE06": -1, "r²SCAN": -3, "PBEsol": 0}}, "with pure p spin": {"all_electron_a_in_HSE06_MHz": -310, "VASP's_error_percent": {"HSE06": 22, "r²SCAN": 31, "PBEsol": 5}}, "VASP's_error_in_b_in_HSE06_percent": -2}}}, "about_the_shells": "No symmetry was imposed on the runs. The approximate point group has those of the crystal's operations that keep the nearby atoms within 0.07 Å (0.2 Å in a flexible network, if its bonds match), and the main spins and their couplings within 15%, in HSE06 or on a mesh if one was run. Spins and tensors are averaged over it, since the supercell and its k-point often have less symmetry than the defect. Where they split like nuclei by more than that, the group found is too low. A shell is the nuclei of one element that lie about as far from the defect's middle and whose principal values match within about 5% of the largest, by symmetry or by chance. Its values are their mean, and its place, neighbours and axis are those of one of them. Only the defect's own atoms, those with the most spin and the most strongly coupled are given, and none that lies nearly as close to the defect's image in the next cell. The values are for one frozen structure, whose spin can be gathered on fewer atoms than ESR finds. A real centre that hops or tunnels between like distortions shows their average, and one on another of the host's sites may differ.", "approximate_point_group": "Cs", "shells": [{"nucleus": "¹⁹F", "count": 1, "role": "the defect's own", "place_Å": "0.00 0.39 0.67", "from_the_nearest_atom_with_the_most_spin_Å": 2.05, "neighbours": "1 Be at 1.54 Å", "spin_on_each_atom": {"HSE06": 0.102, "DD-PBE0": 0.106, "r²SCAN": 0.106, "PBEsol": 0.124, "PBEsol on the mesh": 0.124}, "spin_in_its_sphere_in_HSE06": {"s": 0.006, "p": 0.092}, "isotropic_a_MHz": {"HSE06": 532, "DD-PBE0": 509, "r²SCAN": 538, "PBEsol": 424, "PBEsol on the mesh": 425}, "core's_part_of_a_in_HSE06_MHz": -137, "axial_b_MHz": {"HSE06": 205, "DD-PBE0": 213, "r²SCAN": 213, "PBEsol": 238, "PBEsol on the mesh": 238}, "principal_values_in_HSE06_MHz": [942, 327, 326], "axis_of_b_in_HSE06": "0.00 -0.57 0.82"}, {"nucleus": "⁹Be", "count": 1, "role": "the defect's own", "place_Å": "0.00 -0.39 -0.67", "from_the_nearest_atom_with_the_most_spin_Å": 3.12, "neighbours": "1 F at 1.54 Å and 3 N at 1.80 to 1.82 Å", "spin_on_each_atom": {"HSE06": 0.0, "DD-PBE0": 0.0, "r²SCAN": 0.0, "PBEsol": 0.001, "PBEsol on the mesh": 0.001}, "isotropic_a_MHz": {"HSE06": 0.67, "DD-PBE0": 0.66, "r²SCAN": 0.72, "PBEsol": 0.66, "PBEsol on the mesh": 0.71}, "axial_b_MHz": {"HSE06": -0.49, "DD-PBE0": -0.49, "r²SCAN": -0.49, "PBEsol": -0.51, "PBEsol on the mesh": -0.5}, "principal_values_in_HSE06_MHz": [1.27, 1.04, -0.3], "axis_of_b_in_HSE06": "0.00 0.25 0.97", "quadrupole_coupling_eQVzz/h_MHz": {"HSE06": 0.82, "DD-PBE0": 0.82, "r²SCAN": 0.8, "PBEsol": 0.79, "PBEsol on the mesh": 0.79}, "η_in_HSE06": 0.2}, {"nucleus": "¹⁴N", "count": 1, "role": "the one with the most spin in HSE06", "place_Å": "0.00 -0.63 2.45", "neighbours": "3 Ga at 1.87 to 1.92 Å and 1 F at 2.05 Å", "spin_on_each_atom": {"HSE06": 0.766, "DD-PBE0": 0.748, "r²SCAN": 0.749, "PBEsol": 0.672, "PBEsol on the mesh": 0.673}, "spin_in_its_sphere_in_HSE06": {"s": 0.022, "p": 0.531}, "isotropic_a_MHz": {"HSE06": 32.4, "DD-PBE0": 29.5, "r²SCAN": 57.5, "PBEsol": 23.8, "PBEsol on the mesh": 23.5}, "core's_part_of_a_in_HSE06_MHz": -39.6, "axial_b_MHz": {"HSE06": 38.7, "DD-PBE0": 38.1, "r²SCAN": 38.5, "PBEsol": 33.8, "PBEsol on the mesh": 33.8}, "principal_values_in_HSE06_MHz": [110, -6.39, -6.21], "axis_of_b_in_HSE06": "0.00 -0.21 0.98", "quadrupole_coupling_eQVzz/h_MHz": {"HSE06": 3.68, "DD-PBE0": 3.58, "r²SCAN": 3.48, "PBEsol": 2.98, "PBEsol on the mesh": 2.99}, "η_in_HSE06": 0.01}, {"nucleus": "⁶⁹Ga", "count": 1, "place_Å": "0.00 -2.50 2.42", "from_the_nearest_atom_with_the_most_spin_Å": 1.87, "neighbours": "4 N at 1.87 to 1.96 Å", "spin_on_each_atom": {"HSE06": -0.005, "DD-PBE0": -0.004, "r²SCAN": -0.007, "PBEsol": -0.002, "PBEsol on the mesh": -0.002}, "spin_in_its_sphere_in_HSE06": {"s": -0.006, "p": -0.013, "d": 0.009}, "isotropic_a_MHz": {"HSE06": -102, "DD-PBE0": -96.4, "r²SCAN": -103, "PBEsol": -85.8, "PBEsol on the mesh": -85.1}, "axial_b_MHz": {"HSE06": 1.41, "DD-PBE0": 1.4, "r²SCAN": 1.47, "PBEsol": 1.66, "PBEsol on the mesh": 1.68}, "principal_values_in_HSE06_MHz": [-104, -102, -99.1], "axis_of_b_in_HSE06": "0.00 0.54 0.84", "quadrupole_coupling_eQVzz/h_MHz": {"HSE06": 20.9, "DD-PBE0": 20.7, "r²SCAN": 20.3, "PBEsol": 20.0, "PBEsol on the mesh": 20.0}, "η_in_HSE06": 0.7}, {"nucleus": "⁶⁹Ga", "count": 1, "place_Å": "0.00 -0.53 4.91", "from_the_nearest_atom_with_the_most_spin_Å": 2.46, "neighbours": "4 N at 1.96 to 1.97 Å", "spin_on_each_atom": {"HSE06": 0.003, "DD-PBE0": 0.004, "r²SCAN": 0.002, "PBEsol": 0.007, "PBEsol on the mesh": 0.007}, "spin_in_its_sphere_in_HSE06": {"s": -0.005, "p": -0.005, "d": 0.008}, "isotropic_a_MHz": {"HSE06": -81.3, "DD-PBE0": -75.6, "r²SCAN": -83.4, "PBEsol": -48.1, "PBEsol on the mesh": -49.1}, "axial_b_MHz": {"HSE06": 2.89, "DD-PBE0": 2.91, "r²SCAN": 2.72, "PBEsol": 3.24, "PBEsol on the mesh": 3.23}, "principal_values_in_HSE06_MHz": [-84.7, -83.7, -75.5], "axis_of_b_in_HSE06": "0.00 -0.22 0.98", "quadrupole_coupling_eQVzz/h_MHz": {"HSE06": 5.64, "DD-PBE0": 5.4, "r²SCAN": 5.53, "PBEsol": 4.37, "PBEsol on the mesh": 4.51}, "η_in_HSE06": 0.51}, {"nucleus": "⁶⁹Ga", "count": 2, "place_Å": "1.62 0.41 2.42", "from_the_nearest_atom_with_the_most_spin_Å": 1.92, "neighbours": "4 N at 1.92 to 1.96 Å", "spin_on_each_atom": {"HSE06": -0.005, "DD-PBE0": -0.004, "r²SCAN": -0.005, "PBEsol": -0.003, "PBEsol on the mesh": -0.003}, "spin_in_its_sphere_in_HSE06": {"s": -0.003, "p": -0.006, "d": 0.003}, "isotropic_a_MHz": {"HSE06": -51.0, "DD-PBE0": -46.4, "r²SCAN": -49.8, "PBEsol": -40.1, "PBEsol on the mesh": -39.0}, "axial_b_MHz": {"HSE06": 0.99, "DD-PBE0": 0.97, "r²SCAN": 1.03, "PBEsol": 0.9, "PBEsol on the mesh": 0.91}, "principal_values_in_HSE06_MHz": [-52.5, -51.4, -49.0], "axis_of_b_in_HSE06": "0.56 0.05 0.83", "quadrupole_coupling_eQVzz/h_MHz": {"HSE06": 20.4, "DD-PBE0": 20.1, "r²SCAN": 19.9, "PBEsol": 18.5, "PBEsol on the mesh": 18.6}, "η_in_HSE06": 0.84}, {"nucleus": "¹⁴N", "count": 1, "place_Å": "0.00 -2.43 4.39", "from_the_nearest_atom_with_the_most_spin_Å": 2.64, "neighbours": "4 Ga at 1.92 to 1.97 Å", "spin_on_each_atom": {"HSE06": 0.074, "DD-PBE0": 0.077, "r²SCAN": 0.079, "PBEsol": 0.088, "PBEsol on the mesh": 0.087}, "spin_in_its_sphere_in_HSE06": {"s": 0.007, "p": 0.053}, "isotropic_a_MHz": {"HSE06": 17.4, "DD-PBE0": 17.1, "r²SCAN": 19.2, "PBEsol": 16.6, "PBEsol on the mesh": 17.1}, "core's_part_of_a_in_HSE06_MHz": -3.8, "axial_b_MHz": {"HSE06": 4.07, "DD-PBE0": 4.19, "r²SCAN": 4.34, "PBEsol": 4.59, "PBEsol on the mesh": 4.47}, "principal_values_in_HSE06_MHz": [25.6, 13.4, 13.3], "axis_of_b_in_HSE06": "0.00 0.72 -0.69", "quadrupole_coupling_eQVzz/h_MHz": {"HSE06": -0.44, "DD-PBE0": -0.41, "r²SCAN": -0.42, "PBEsol": -0.29, "PBEsol on the mesh": -0.31}, "η_in_HSE06": 0.51}, {"nucleus": "¹⁴N", "count": 2, "place_Å": "1.64 0.42 4.39", "from_the_nearest_atom_with_the_most_spin_Å": 2.75, "neighbours": "4 Ga at 1.92 to 1.97 Å", "spin_on_each_atom": {"HSE06": 0.017, "DD-PBE0": 0.017, "r²SCAN": 0.018, "PBEsol": 0.019, "PBEsol on the mesh": 0.02}, "spin_in_its_sphere_in_HSE06": {"s": 0.001, "p": 0.012}, "isotropic_a_MHz": {"HSE06": 2.82, "DD-PBE0": 2.75, "r²SCAN": 2.96, "PBEsol": 2.58, "PBEsol on the mesh": 2.51}, "core's_part_of_a_in_HSE06_MHz": -0.89, "axial_b_MHz": {"HSE06": 1.2, "DD-PBE0": 1.21, "r²SCAN": 1.25, "PBEsol": 1.24, "PBEsol on the mesh": 1.24}, "principal_values_in_HSE06_MHz": [5.22, 1.69, 1.56], "axis_of_b_in_HSE06": "0.72 0.49 0.49", "quadrupole_coupling_eQVzz/h_MHz": {"HSE06": -0.67, "DD-PBE0": -0.67, "r²SCAN": -0.68, "PBEsol": -0.64, "PBEsol on the mesh": -0.64}, "η_in_HSE06": 0.19}], "agreement_between_methods": {"about": "Each is against HSE06. The overlap is 1 − Σ|s − s′|/Σ(|s| + |s′|) over all atoms, and is 1 where their spins are the same. The counts and the mean are over the shells above that have a principal value of 5 MHz or more in HSE06, and the mean is of the changes' sizes, in the principal value whose axis lies nearest to that of HSE06's largest.", "DD-PBE0": {"overlap_of_the_atoms'_spins": 0.98, "shells_with_the_same_sign_of_a": "7 of 7", "same_strongest_shell": true, "mean_change_in_the_largest_principal_value_percent": 4}, "r²SCAN": {"overlap_of_the_atoms'_spins": 0.98, "shells_with_the_same_sign_of_a": "7 of 7", "same_strongest_shell": true, "mean_change_in_the_largest_principal_value_percent": 6}, "PBEsol": {"overlap_of_the_atoms'_spins": 0.91, "shells_with_the_same_sign_of_a": "7 of 7", "same_strongest_shell": true, "mean_change_in_the_largest_principal_value_percent": 15}}, "host_crystal": {"space_group": "P6_3mc", "primitive_cell_Å": ["3.1839 0.0000 0.0000", "-1.5920 2.7574 0.0000", "0.0000 0.0000 5.1846"], "supercell_matrix": [[3, -1, 1], [-2, -3, 2], [1, -2, -2]], "nearest_image_Å": 12.6}, "run_times": ["a rough start in PBEsol or PBEsol+U, an HSE06 relaxation, and the couplings in HSE06 and then in the three other methods, and in PBEsol on a mesh, in VASP (157 atoms): 16,088 s on 32 vCPUs (AMD EPYC)."]}